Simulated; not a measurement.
{"formula": "Sr2IrB10", "space_group": "Pbam", "property": "orbital make-up of the electronic states", "method": {"name": "r²SCAN, with Löwdin's projections of the states", "program": "our DFT code", "known_error": "In our tests on 61 crystals, our DFT code and VASP agreed within 0.05 eV on a centre and 1 point on a share nine times in ten, but another choice of orbitals often changes a share by 10 to 60% of itself, and typically moves a centre by 0.1 eV, or by 0.3 for an early metal's d and 0.7 for a metal's p."}, "notes": ["Our DFT code projects the states on free atoms' orbitals, made orthogonal by Löwdin's method, and our own script averages over energy, so counts and shares are approximate.", "A shell's centre is the mean energy of the middle 80% of its filled states, over all its element's atoms, and its marks are the means around their 10% and 90% points. Its count includes its share of the bonds, so a formally empty shell has one too.", "Energies are from the Fermi level, and states are counted down to −12 eV, or −17 for B 2p. A shell may have gaps between its marks, so its centre is a mean and needn't be a level. Weight in a distant band can pull a mark far out, and the centre too.", "Densities of states are of both spins, and are converged to about 5%, except beside narrow peaks and in dips. Those at the Fermi level are averaged over about 0.1 eV, so beside a steep edge they take in its tail.", "The rest of the states lies in shells that aren't named, such as most elements' outer s, or in no orbital, as between the atoms. Most metals' empty p shells aren't projected on, so their neighbours' counts and shares take in part of that weight.", "The empty d shell of Sr is projected on for the shares, and not for the counts.", "The d shell of Sr is wide enough to take in part of the neighbours' states, so its weight at the Fermi level can be too high.", "These states are calculated without spin–orbit coupling, which would split Ir 5d."], "structure": {"cell": {"a": 5.801, "b": 11.572, "c": 4.253}, "sites": [["Sr", "4g", 0.2052, 0.3647, 0], ["Ir", "2b", 0, 0, 0.5], ["B", "4h", 0.0512, 0.1917, 0.5], ["B", "4h", 0.1209, 0.5436, 0.5], ["B", "4h", 0.1446, 0.6966, 0.5], ["B", "8i", 0.2137, 0.1171, 0.2008]], "relaxed_in": "r²SCAN", "starting_structure": "a calculated one from the Alexandria database"}, "values": {"filled_shells": {"Ir 5d": {"electrons_per_atom": 7.7, "centre_eV": -2.7, "lower_mark_eV": -6.0, "upper_mark_eV": -0.8}, "B 2p": {"electrons_per_atom": 2.6, "centre_eV": -3.99, "lower_mark_eV": -10.1, "upper_mark_eV": -0.8}}, "states_at_the_fermi_level_per_eV_per_atom": 0.19, "mean_states_per_eV_per_atom_in_ranges_from_the_fermi_level": {"−1.5 to 0 eV": 0.4, "−0.3 to 0 eV": 0.26, "0 to 0.3 eV": 0.12, "0 to 1.5 eV": 0.067}, "shares_at_the_fermi_level_percent": {"B 2p": 69, "Ir 5d": 18, "Sr 4d": 8, "the rest": 6}, "states_at_the_fermi_level_per_eV_per_atom_of_its_element": {"Sr 4d": 0.1, "Ir 5d": 0.44, "B 2p": 0.17}}, "ground_state": {"method": "r²SCAN", "program": "our DFT code", "energy_above_hull_meV_per_atom": 91, "magnetic_order": "none"}, "notes_on_the_results": {"notes": ["Within 1.5 eV of the Fermi level the density of states, per eV and atom and averaged over about 0.1 eV, is highest (0.57) at the lower end of that range. Within 1.5 eV of the Fermi level it is lowest (0.023) at +1.10 eV."]}, "run_times": {"this_property": ["Our DFT code, r²SCAN single point with density of states, 2 runs (26 atoms, 144 k-points, 1,152-point k-mesh for the density of states): 46 to 71 s each on 16 vCPUs.", "Of these, the runs added for the analysis of the shells (methods run: r²SCAN) used 12 vCPU-minutes.", "Of these, the runs added for the analysis of the Fermi level (methods run: r²SCAN) used 19 vCPU-minutes.", "A calculation may also rest on runs that weren't added for it."]}}